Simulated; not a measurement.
{"formula": "SrZnGe2O6", "space_group": "C2/c", "property": "orbital make-up of the electronic states", "method": {"name": "r²SCAN, with Löwdin's projections of the states", "program": "our DFT code", "known_error": "In our tests on 61 crystals, our DFT code and VASP agreed within 0.05 eV on a centre and 1 point on a share nine times in ten, but another choice of orbitals often changes a share by 10 to 60% of itself, and typically moves a centre by 0.1 eV, or by 0.3 for an early metal's d and 0.7 for a metal's p."}, "notes": ["Our DFT code projects the states on free atoms' orbitals, made orthogonal by Löwdin's method, and our own script averages over energy, so counts and shares are approximate.", "A shell's centre is the mean energy of the middle 80% of its filled states, over all its element's atoms, and its marks are the means around their 10% and 90% points. Its count includes its share of the bonds, so a formally empty shell has one too.", "What a shell has below the lowest energy that is counted, as in the 2s bands of N, O and F, is left out, so its count can be short.", "In our tests against measurement (in arXiv:1505.05245 and arXiv:2007.11150), r²SCAN put the d states of Zn and Cd 1.6 to 3.2 eV too high.", "Energies are from the valence-band top, and states are counted down to −12 eV, or −17 for Zn 3d and Ge 4s. A shell may have gaps between its marks, so its centre is a mean and needn't be a level. Weight in a distant band can pull a mark far out, and the centre too.", "The shares of the highest filled and the lowest empty state are means over any states that are degenerate with them. Those within 0.3 eV can differ, since a flatter band nearby can outweigh that state.", "The empty d shell of Sr is projected on for the shares, and not for the counts.", "The d shell of Sr is wide enough to take in part of the neighbours' states, so its weight in the filled states can be too high.", "The remaining notes are on the crystal's structure and ground state.", "The gap in r²SCAN is typically 20 to 30% too narrow, by our tests."], "caution": "Some of these results are doubtful; see the notes after them.", "structure": {"cell": {"a": 10.23, "b": 10.454, "c": 5.773, "beta": 110.64}, "sites": [["Sr", "4e", 0, 0.1131, 0.25], ["Zn", "4e", 0, 0.7703, 0.25], ["Ge", "8f", 0.1912, 0.4209, 0.1859], ["O", "8f", 0.1077, 0.278, 0.077], ["O", "8f", 0.1265, 0.0899, 0.697], ["O", "8f", 0.1441, 0.4628, 0.4464]], "relaxed_in": "r²SCAN", "starting_structure": "a calculated one from the Alexandria database"}, "values": {"filled_shells": {"Zn 3d": {"electrons_per_atom": 9.9, "centre_eV": -3.92, "lower_mark_eV": -4.9, "upper_mark_eV": -1.5}, "Ge 4s": {"electrons_per_atom": 0.5, "centre_eV": -7.09, "lower_mark_eV": -8.2, "upper_mark_eV": -4.3}, "Ge 4p": {"electrons_per_atom": 1.0, "centre_eV": -3.71, "lower_mark_eV": -5.7, "upper_mark_eV": -1.7}, "O 2p": {"electrons_per_atom": 5.1, "centre_eV": -1.94, "lower_mark_eV": -5.3, "upper_mark_eV": -0.3}}, "shares_within_0.3_eV_of_the_valence_band_top_percent": {"O 2p": 89, "Zn 3d": 8, "Sr 4d": 1, "Ge 4p": 1, "the rest": 2}, "shares_within_0.3_eV_of_the_conduction_band_bottom_percent": {"Ge 4s": 22, "O 2p": 11, "Ge 4p": 3, "Sr 4d": 1, "the rest": 63}, "shares_of_the_highest_filled_state_percent": {"O 2p": 93, "Zn 3d": 6, "the rest": 2}, "shares_of_the_lowest_empty_state_percent": {"Ge 4s": 22, "O 2p": 8, "Ge 4p": 3, "Sr 4d": 1, "the rest": 67}}, "ground_state": {"method": "r²SCAN", "program": "our DFT code", "energy_above_hull_meV_per_atom": 67, "magnetic_order": "none"}, "notes_on_the_results": {"notes": ["The rest of the states lies in shells that aren't named, such as most elements' outer s, or in no orbital, as between the atoms. At the conduction-band bottom it is so large that the named shells are a poor description. Most metals' empty p shells aren't projected on, so their neighbours' counts and shares take in part of that weight."]}, "run_times": {"this_property": ["Our DFT code, r²SCAN single point with density of states, 2 runs (20 atoms, 80 k-points, 640-point k-mesh for the density of states): 41 to 42 s each on 16 vCPUs (AMD EPYC).", "Of these, the runs added for the analysis of the shells (methods run: r²SCAN) used 11 vCPU-minutes.", "Of these, the runs added for the analysis of the band edges (methods run: r²SCAN) used 11 vCPU-minutes.", "A calculation may also rest on runs that weren't added for it."]}}